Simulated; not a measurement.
{"guest": "Zr", "face": "IrSi(011)", "about": "Zr in place of Ir, from the face inwards. That bears on whether it gathers at the face of a growing film of IrSi, or is buried in it. The face was cut from the crystal with a = 5.56, b = 3.29, c = 6.27 Å, with Si outermost.", "method": "Plane-wave PAW DFT in VASP 6.6.1, with its usual datasets at 450 eV. rev-vdW-DF2 made the structures, from the proposals of the learned potential PET-MAD. RPBE, BEEF-vdW and r²SCAN+rVV10 are single points on those, with all lengths scaled to each one's own lattice. The face is an ideal one, in a small cell with no other defect, and energies are electronic unless they say otherwise. The slab is Ir32Si32, 10.3 Å thick with its lowest 20 atoms held, in a cell of 0.79 nm² by 24.1 Å. Its k-mesh is 3×3 for structures and 4×4 shifted for energies, which are extrapolated from a Gaussian smearing of 0.2 eV, and have a dipole correction. The slab's runs have no spin, and each state was tested for a magnet from one start in rev-vdW-DF2. Against rev-vdW-DF2's, lengths are +0.6% in RPBE, +0.3% in BEEF-vdW, -0.5% in r²SCAN+rVV10. The guest is counted from solid Zr, and the atom that it replaces from solid Ir, which needn't be in equilibrium with this compound.", "search": "One Ir atom was replaced in each of 3 of its planes. At each site, PET-MAD relaxed 32 starts up to 1.5 Å off the site, and DFT the lowest one or two that stayed within 2.4 Å of it and left the other atoms on theirs. Any structure in which whole planes of the film had slid was set aside, even if lower, since these values are for the unfaulted film. The guest may be lower between the atoms, on top of the face, or where a neighbour has filled the site, none of which is sought here, and nor is any barrier.", "known_errors": ["Our check against measurements, mostly quoted ones, had only lone atoms in pure metals, with no halogen and only two on a lattice site. It added the interstitials' zero-point energies. For the deepest H's energy against the enthalpy of solution in the bulk, in 14 cases (H), rev-vdW-DF2 was off by a mean 0.11 eV (24% of their mean size), and by 21% in the changes between them, which met our mark. The first figure is 42% in RPBE, 52% in BEEF-vdW and 23% in r²SCAN+rVV10. For the face's state against the deepest, beside the enthalpy of segregation, in 15 cases (C, S, Si and H), rev-vdW-DF2 was off by a mean 0.29 eV (23% of their mean size), and by 56% in the changes between them, which missed our mark. The first figure is 25% in RPBE, 25% in BEEF-vdW and 30% in r²SCAN+rVV10. Those on a lattice site were off by 0.70 eV (50%) and 0.75 eV (79%), against measurements that we had marked beforehand as weak.", "In random samples, the differences between a case's states and tops moved by a mean 0.01 eV (1% of their mean size) and at most 0.10 eV, in 174 cases, with two more k-points each way in rev-vdW-DF2. Lone atoms' formation energies then moved by a mean 0.01 eV (1% of their mean size) and at most 0.14 eV, in 171 cases. The Bader charges' grid wasn't tested.", "Our DFT code, a second code with its own datasets, differed on the energies between states and tops by a mean 0.02 eV (1% of their mean size) and at most 0.14 eV, in 122 cases, and in r²SCAN+rVV10 by a mean 0.02 eV (1% of their mean size) and at most 0.15 eV, in 122 cases. It didn't repeat the formation energies.", "On lattice sites, a larger slab moved those differences in rev-vdW-DF2 by a mean 0.11 eV (13% of their mean size) and at most 0.53 eV, in 18 cases, and the formation energies by a mean 0.09 eV (5% of their mean size) and at most 0.59 eV, in 20 cases.", "Between the atoms, a larger slab moved those differences in rev-vdW-DF2 by a mean 0.08 eV (4% of their mean size) and at most 0.37 eV, in 9 cases, and the formation energies by a mean 0.05 eV (4% of their mean size) and at most 0.20 eV, in 9 cases.", "With three times the starts, on the same potential, 1 of 119 states and 1 of 15 tops were new or over 0.05 eV lower."], "sites": [{"site_under_the_outermost_atoms_Å": 0.6, "the_guest_lies": "beside or over the vacancy, rather than in it", "formation_energy_eV": {"rev-vdW-DF2": -0.12, "RPBE": 0.09, "BEEF-vdW": 0.14, "r²SCAN+rVV10": -0.11, "range": "0.26 eV, 226% of their mean size", "signs": "differ"}, "energy_over_that_at_3.5_Å_eV": {"rev-vdW-DF2": -0.17, "RPBE": -0.09, "BEEF-vdW": -0.2, "r²SCAN+rVV10": -0.28, "range": "0.19 eV, 103% of their mean size", "signs": "agree"}, "in_rev-vdW-DF2": {"move_off_the_site_Å": 0.96, "height_over_the_clean_face's_outermost_atoms_Å": 0.32, "nearest_neighbours_Å": {"Ir": [2.64, 2.93], "Si": [2.67, 2.68, 2.76, 2.87]}, "bader_charge_e": 1.46, "largest_move_of_a_film_atom_Å": 0.27, "it_and_its_neighbours_Å": "Zr 0.00 0.00 0.32; Ir 2.02 1.43 -0.60; Si 0.95 -2.49 0.15; Si -2.50 -0.95 0.12; Si -0.14 1.95 -1.64; Si 2.11 -0.84 -1.43; Ir -2.36 1.34 -0.78"}}, {"site_under_the_outermost_atoms_Å": 0.8, "the_guest_lies": "in the site", "formation_energy_eV": {"rev-vdW-DF2": -0.01, "RPBE": 0.22, "BEEF-vdW": 0.27, "r²SCAN+rVV10": 0.06, "range": "0.28 eV, 200% of their mean size", "signs": "too near zero to tell"}, "energy_over_that_at_3.5_Å_eV": {"rev-vdW-DF2": -0.06, "RPBE": 0.04, "BEEF-vdW": -0.07, "r²SCAN+rVV10": -0.11, "range": "0.15 eV, of values near zero", "signs": "differ"}, "in_rev-vdW-DF2": {"move_off_the_site_Å": 0.55, "height_over_the_clean_face's_outermost_atoms_Å": -0.3, "nearest_neighbours_Å": {"Si": [2.62, 2.71, 2.72, 2.73, 2.97], "Ir": [2.75, 2.79, 3.15]}, "bader_charge_e": 1.5, "largest_move_of_a_film_atom_Å": 0.85, "it_and_its_neighbours_Å": "Zr 0.00 0.00 -0.30; Si -0.73 2.11 -1.66; Si 0.29 -2.64 0.23; Si 2.41 0.34 -1.53; Si -2.55 0.11 0.67; Ir -1.91 -1.97 -0.47; Ir 1.46 2.37 -0.53; Si -1.09 -1.48 -2.63; Ir 2.48 -1.92 -0.60"}}, {"site_under_the_outermost_atoms_Å": 3.5, "the_guest_lies": "in the site", "formation_energy_eV": {"rev-vdW-DF2": 0.06, "RPBE": 0.18, "BEEF-vdW": 0.34, "r²SCAN+rVV10": 0.17, "range": "0.28 eV, 149% of their mean size", "signs": "agree"}, "in_rev-vdW-DF2": {"move_off_the_site_Å": 0.32, "height_over_the_clean_face's_outermost_atoms_Å": -3.28, "nearest_neighbours_Å": {"Si": [2.65, 2.7, 2.7, 2.72, 2.73, 2.82], "Ir": [2.7, 2.74, 2.85, 2.86]}, "bader_charge_e": 1.52, "largest_move_of_a_film_atom_Å": 0.5, "it_and_its_neighbours_Å": "Zr 0.00 0.00 -3.28; Si 0.10 2.53 -2.49; Si 1.09 0.77 -5.63; Ir -1.19 -2.40 -3.60; Si -2.35 -0.47 -4.54; Si 2.55 -0.35 -2.40; Si -0.92 -1.61 -1.28; Ir -0.90 0.83 -0.84; Si 1.08 -2.28 -4.55; Ir -2.18 1.82 -3.44; Ir 2.16 1.85 -3.60"}}], "doubts": ["Some of these results are doubtful; see the notes after them."], "notes_on_the_results": {"doubts": ["The state at 3.5 Å has a whole plane of the film shifted sideways by 0.4 Å, so its energy may depend on the slab's size."]}, "run_times": ["rev-vdW-DF2 single points on a crystal at several volumes in VASP, 3 runs (1 to 8 atoms): 289 to 931 s each on 16 vCPUs (AMD EPYC, Intel Xeon).", "RPBE single points on a crystal at several volumes in VASP, 3 runs (1 to 8 atoms): 35 to 225 s each on 16 vCPUs (AMD EPYC, Intel Xeon).", "BEEF-vdW single points on a crystal at several volumes in VASP, 3 runs (1 to 8 atoms): 226 to 875 s each on 16 vCPUs (AMD EPYC, Intel Xeon).", "r²SCAN+rVV10 single points on a crystal at several volumes in VASP, 3 runs (1 to 8 atoms): 80 to 589 s each on 16 vCPUs (AMD EPYC).", "a search with the learned potential PET-MAD, 4 runs (64 atoms): 50 to 78 s each on 16 vCPUs (AMD EPYC, Intel Xeon).", "rev-vdW-DF2 relaxation of a slab in VASP, with the learned potential PET-MAD choosing the steps, 6 runs (64 atoms): 1,209 to 3,899 s each on 16 vCPUs (AMD EPYC, Intel Xeon).", "rev-vdW-DF2 single point on a slab in VASP, with Bader's charges by critic2, 9 runs (64 atoms): 410 to 1,333 s each on 16 vCPUs (AMD EPYC, Intel Xeon).", "RPBE, BEEF-vdW and r²SCAN+rVV10 single points on a slab in VASP, 4 runs (64 atoms): 1,729 to 5,224 s each on 16 vCPUs (AMD EPYC, Intel Xeon).", "rev-vdW-DF2 test for spin in VASP, 4 runs (64 atoms): 1,241 to 1,733 s each on 16 vCPUs (AMD EPYC, Intel Xeon)."]}